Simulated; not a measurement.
{"formula": "TiTaMnCo", "space_group": "F-43m", "property": "relaxed structure and formation energy", "method": {"name": "r²SCAN", "program": "dft", "known_error": "On magnetic metals in our tests, it missed measured formation enthalpies by 0.08 eV per atom and volumes by 2% on average. Its competing phases and elements may have used any of our builds. Put on one zero, their energies agreed within 0.13 meV per atom in nine of ten, but about one magnetic run in fifty ended in another state."}, "notes": ["A learned potential took the relaxation's first steps, and DFT finished it. No distortion of lower symmetry was looked for, except any that an order of spins or orbitals brings, so the crystal may be unstable against one.", "The values with spin–orbit coupling rest on a further run, with no atom moved and the spins started along c. All the others leave it out.", "The hull is built from a list of measured and predicted phases of these elements, in the same method. Most of those were relaxed by a learned potential and then loosely by DFT, which in a few left the potential's cell as it was.", "In our tests the cohesive energies of 22 transition metals missed by 0.4 eV per atom on average, and a compound carries its elements' errors in proportion.", "The states at the Fermi level are averaged over about 0.1 eV.", "Our list of phases has no other structure of this formula, so none was compared.", "r²SCAN puts the magnetic metals Cr, Fe and Co too low in energy beside many of their compounds, so one that has been made can seem unstable, most of all where that element is among its competing phases. In our tests, the formation energies of CoSb, Co₂P, Zr₂Co, HfCo₂, FeGe, FeSi and Cr₃Si lay about 0.1 to 0.2 eV per atom above measured ones, but those of Pt's alloys with Cr or Fe (CrPt₃, FePt, FePt₃ and Fe₃Pt) lay about as far below.", "r²SCAN can give a metal moments that are too large, or that the real one lacks, and can choose the wrong order."], "structure": {"cell": {"a": 6.026}, "sites": [["Ti", "4a", 0, 0, 0], ["Ta", "4b", 0.5, 0.5, 0.5], ["Mn", "4c", 0.25, 0.25, 0.25], ["Co", "4d", 0.75, 0.75, 0.75]], "relaxed_in": "r²SCAN", "before_relaxation": {"source": "a calculated one from the Alexandria database", "space_group": "F-43m", "cell": {"a": 6.043}, "sites": [["Ti", "4a", 0, 0, 0], ["Ta", "4b", 0.5, 0.5, 0.5], ["Mn", "4c", 0.25, 0.25, 0.25], ["Co", "4d", 0.75, 0.75, 0.75]]}}, "values": {"formation_energy_eV_per_atom": -0.216, "energy_above_hull_meV_per_atom": 54, "cohesive_energy_eV_per_atom": 5.36, "band_gap_eV": 0.0, "states_at_fermi_level_per_eV_per_atom": 0.5, "unenhanced_sommerfeld_coefficient_mJ_per_K2_per_mol_of_atoms": 1.19, "density_g_per_cm3": 10.4, "volume_Å3_per_atom": 13.68, "magnetic_order": "ferromagnetic", "kind_of_order_is_decided_in_this_method": true, "net_moment_μB_per_formula_unit": 1.06, "formation_energy_with_spin_orbit_eV_per_atom": -0.221, "band_gap_with_spin_orbit_eV": 0.0, "states_at_fermi_level_with_spin_orbit_per_eV_per_atom": 0.52, "dimensions_of_bonding": 3, "is_polar": false, "nearest_neighbours_Å": {"Ta–Mn": 2.61, "Ti–Co": 2.61, "Ti–Mn": 2.61}, "neighbours": {"Ti": "4 Mn at 2.61 Å, 4 Co at 2.61 Å and 6 Ta at 3.01 Å", "Ta": "4 Mn at 2.61 Å, 4 Co at 2.61 Å and 6 Ti at 3.01 Å", "Mn": "4 Ti at 2.61 Å, 4 Ta at 2.61 Å and 6 Co at 3.01 Å", "Co": "4 Ti at 2.61 Å, 4 Ta at 2.61 Å and 6 Mn at 3.01 Å"}, "lowest_mixture_of_other_formulas": [{"formula": "TiCo", "space_group": "Pm-3m", "share_of_atoms": 0.5, "formation_energy_eV_per_atom": -0.408, "structure_is_from": "the Materials Project"}, {"formula": "TaMn", "space_group": "Pm-3m", "share_of_atoms": 0.5, "formation_energy_eV_per_atom": -0.131, "structure_is_by_analogy": true}], "energy_above_that_mixture_meV_per_atom": 54}, "notes_on_the_results": {"notes": ["The formation energy is relative to ω-Ti (lower in r²SCAN than its usual form), bcc Ta, antiferromagnetic δ-Mn (lower in r²SCAN than its usual form) and ferromagnetic fcc Co (lower in r²SCAN than its usual form)."]}, "run_times": {"relaxation_and_ground_state": ["The learned potential PET-OMat, first guess at the structure, which DFT may not use (4 atoms): 6 s on 4 vCPUs (AMD EPYC).", "r²SCAN single point, 12 runs: from 6 s (4 atoms, 8×8×8 k-mesh, light settings) to 49 s (8 atoms, 768 k-points, spin-polarised) on 4 vCPUs (Intel Xeon), summing to 4.6 min.", "r²SCAN relaxation (4 atoms, 9×9×9 k-mesh, spin-polarised, 4 steps): 14 s on 4 vCPUs (Intel Xeon).", "r²SCAN relaxation (4 atoms, 16×16×16 k-mesh, spin-polarised, 4 steps): 9 s on 16 vCPUs (Intel Xeon).", "r²SCAN single point (4 atoms, 8×8×8 k-mesh, spin-polarised, light settings): 57 s on 4 vCPUs (Intel Xeon).", "r²SCAN single point with band energies (4 atoms, 16×16×16 k-mesh, bands at 145 k-points, spin-polarised): 26 s on 4 vCPUs (Intel Xeon).", "r²SCAN single point with density of states (4 atoms, 14×14×14 k-mesh, spin-polarised): 22 s on 4 vCPUs (Intel Xeon).", "r²SCAN+SOC single point with density of states (4 atoms, 14×14×14 k-mesh): 46 s on 16 vCPUs (Intel Xeon).", "Together these used 41 vCPU-minutes."]}}